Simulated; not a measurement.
{"formula": "K2CeTeO6", "space_group": "Fm-3m", "property": "refractive index and optical absorption", "method": {"name": "r²SCAN by independent particles, moved to HSE06's gap, without excitons, local fields, phonons or spin–orbit coupling", "program": "dft", "known_error": "In our tests on 54 crystals with direct gaps over 1.2 eV, it missed the refractive index measured below the gap by 3% on average, while Abbe numbers were about a quarter too high, and absorption near the edge was often only half the measured."}, "notes": ["If p, d or f levels of Te form a band edge, spin–orbit coupling mixes them, which can brighten a weak or forbidden transition, though not one that parity forbids. r²SCAN misplaces the f levels of Ce, so the transitions from or to them are unreliable.", "The onsets share the error of HSE06's gap. In our three tests on gaps that end in an empty f level, HSE06 without spin–orbit coupling lay 0 to 1.1 eV above the measured optical gap.", "The remaining notes are on the crystal's structure and ground state.", "The gap in r²SCAN is typically 20 to 30% too narrow, by our tests."], "caution": "Some of these results are doubtful; see the notes after them.", "values": {"refractive_index_at_long_wavelengths": 1.95, "electronic_permittivity": 3.79, "refractive_index_at_589_nm": 2.01, "abbe_number": 19, "onset_of_direct_absorption_at_1_per_μm_eV": 3.7, "onset_above_band_gap_eV": 0.37, "onset_of_direct_absorption_at_10_per_μm_eV": 3.75, "direct_absorption_at_589_nm_per_μm": 0, "efficiency_of_an_ideal_solar_cell_0.5_μm_thick_by_direct_absorption_percent": 0.5}, "structure": {"cell": {"a": 8.327}, "sites": [["K", "8c", 0.25, 0.25, 0.25], ["Ce", "4a", 0, 0, 0], ["Te", "4b", 0.5, 0.5, 0.5], ["O", "24e", 0.2679, 0, 0]], "relaxed_in": "r²SCAN", "starting_structure": "a calculated one from the Alexandria database"}, "ground_state": {"method": "r²SCAN", "program": "dft", "energy_above_hull_meV_per_atom": 0, "magnetic_order": "none"}, "notes_on_the_results": {"notes": ["Every transition is moved up by 1.58 eV, which makes the least direct gap 3.51 eV, as in HSE06. The band gap in HSE06 is 3.34 eV, and without phonons nothing is absorbed between the two.", "The transition across r²SCAN's least direct gap, at Γ, is forbidden or nearly so: its Kane energy 2|p|²/m is under 0.01 eV. No transition at that point up to 3.0 eV higher has a mean Kane energy of 1 eV.", "Up to 11 eV, the mean ε₂, smoothed by 0.1 eV, has 5 peaks, of which the lowest in energy and the most prominent are 2.3 at 4.0 eV, 3.2 at 5.4 eV, 2.8 at 8.7 eV and 3.8 at 9.7 eV.", "Spin–orbit coupling, which is left out, narrows the least direct gap by 0.10 eV, and may move the onsets by as much."]}, "run_times": {"this_property": ["HSE06 single point (10 atoms, 4×4×4 k-mesh): 11 s on 16 vCPUs (AMD EPYC).", "r²SCAN single point with independent-particle optics (10 atoms, 5×5×5 k-mesh, 85 bands, k·p interpolation between the k-points): 12 s on 4 vCPUs (AMD EPYC).", "r²SCAN single point with independent-particle optics (10 atoms, 5×5×5 k-mesh, 1 k-point for the optics, 27 empty bands): 5 s on 4 vCPUs (AMD EPYC).", "Together these used 4.1 vCPU-minutes."]}}